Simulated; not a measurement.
{"formula": "AgRuO4", "space_group": "I-4", "property": "magnetic moments under pressure", "method": {"name": "r²SCAN, from cells of slightly less and more volume with the shape and atoms relaxed, at 0 K", "program": "dft", "known_error": "In our tests of r²SCAN on three strongly magnetic metals, the net moment's fall with pressure was within 12% of the measured one in two of them, but three times too small in YFe₂, and in 29 crystals whose d ln m/d ln V was 1 or more, another meta-GGA found no magnetic order in half, and typically differed by a factor of two in the rest."}, "notes": ["The remaining notes are on the crystal's structure and ground state.", "Without a U, r²SCAN can turn an insulating oxide or halide with moments into a metal.", "r²SCAN can give a metal moments that are too large, or that the real one lacks, and can choose the wrong order."], "caution": "The crystal's structure or ground state is in some doubt; see the notes after the results.", "values": {"log_moment_slope_with_log_volume": 0.48, "hydrostatic_bulk_modulus_GPa": 13.3}, "structure": {"cell": {"a": 6.535, "c": 4.57}, "sites": [["Ag", "2a", 0, 0, 0], ["Ru", "2c", 0, 0.5, 0.25], ["O", "8g", 0.1171, 0.3183, 0.028]], "relaxed_in": "r²SCAN", "starting_structure": "a calculated one from the Alexandria database"}, "ground_state": {"method": "r²SCAN", "program": "dft", "energy_above_hull_meV_per_atom": 99, "magnetic_order": "ferromagnetic", "kind_of_order_is_decided_in_this_method": false}, "notes_on_the_results": {"notes": ["With 2% less and more volume (steps of 0.02 in ln V), and the shape and atoms relaxed, in the same magnetic order, the pressure changes by +0.29 and −0.24 GPa, which is a bulk modulus of 13.3 GPa. Each 1% of volume changes a by 0.20% and c by 0.60%.", "The integral of the spin density's size, which is 0.18 μB per atom, changes by −1.19% when squeezed and by +0.72% when stretched, so d ln m/d ln V is 0.48. The net moment changes by −0.011 and +0.007 μB per formula unit.", "The remaining notes are on the crystal's structure and ground state.", "Another structure of this formula, one from the Materials Project in space group I4_1/a, lies 83 meV per atom below the crystal.", "The magnetic order is undecided, since the lowest states are too close to rank with confidence.", "The Ru ions lie on a symmetry axis and, by a rough count from the net moment, may have their d level partly filled. Uniform strains that split it led to no clearly lower state, but no run started from a Jahn–Teller distortion that alternates from ion to ion. So r²SCAN could have missed a gap that needs such a distortion, or an order of the orbitals or charges.", "The ground state leaves out spin–orbit coupling, which is strong on Ru, and can change or remove the moments, and with them the order and any gap."]}, "run_times": {"this_property": ["r²SCAN relaxation in a fixed cell, 7 runs (6 atoms, 1,215 k-points, spin-polarised): from 13 s (1 step) to 66 s (4 steps) on 16 vCPUs, summing to 3.6 min."]}}